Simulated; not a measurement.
{"formula": "La7BiSb2N2", "space_group": "I4/mmm", "property": "electric field gradients and quadrupole couplings", "method": {"name": "r²SCAN+rVV10", "program": "dft", "known_error": "In our tests on 74 crystals, 83 quadrupole couplings of various elements lay typically 10% from the measured ones, and within 25% four times in five, though small ones can be far off."}, "notes": ["The gradients are for atoms at rest. Vzz is the tensor's principal value of largest size. A coupling is the size of eQVzz/h, for the isotope's tabulated quadrupole moment Q (Stone, IAEA, INDC(NDS)-0833, 2021, and for Bi arXiv:2503.19488). A site's number counts its element's sites in the structure's order. The gradients are calculated with harder PAW data than usual, which can change the gradients at elements other than Bi by about a tenth.", "Spin–orbit coupling is left out, which can move the gradients at and beside Bi and Sb. In our tests it moved some heavy elements' by next to nothing, and Bi's in Bi₂Se₃ by over half."], "caution": "Some of these results are doubtful; see the notes after them.", "structure": {"cell": {"a": 5.022, "c": 26.704}, "sites": [["La", "2a", 0, 0, 0], ["La", "4e", 0, 0, 0.1934], ["La", "8g", 0, 0.5, 0.0915], ["Bi", "2b", 0, 0, 0.5], ["Sb", "4e", 0, 0, 0.3189], ["N", "4e", 0, 0, 0.1021]], "relaxed_in": "r²SCAN+rVV10", "starting_structure": "a calculated one from the Alexandria database"}, "values": {"sites": {"La1": {"Vzz_1e21_V_per_m2": -15.7, "asymmetry": 0.0, "isotope": "139La", "quadrupole_coupling_size_MHz": 78.3, "highest_NQR_line_MHz": 16.8}, "La2": {"Vzz_1e21_V_per_m2": -20.0, "asymmetry": 0.0, "isotope": "139La", "quadrupole_coupling_size_MHz": 99.8, "highest_NQR_line_MHz": 21.4}, "La3": {"Vzz_1e21_V_per_m2": -28.7, "asymmetry": 0.07, "isotope": "139La", "quadrupole_coupling_size_MHz": 143, "highest_NQR_line_MHz": 30.6}, "Bi": {"Vzz_1e21_V_per_m2": -1.74, "asymmetry": 0.0, "Vzz_axis": "along c", "isotope": "209Bi", "quadrupole_coupling_size_MHz": 17.7, "highest_NQR_line_MHz": 2.95}, "Sb": {"Vzz_1e21_V_per_m2": -6.75, "asymmetry": 0.0, "isotope": "121Sb", "quadrupole_coupling_size_MHz": 88.6, "highest_NQR_line_MHz": 26.6}, "N": {"Vzz_1e21_V_per_m2": 0.62, "asymmetry": 0.0, "isotope": "14N", "quadrupole_coupling_size_MHz": 0.306, "highest_NQR_line_MHz": 0.229}}}, "ground_state": {"method": "r²SCAN+rVV10", "program": "dft", "energy_above_hull_meV_per_atom": 49, "magnetic_order": "none"}, "notes_on_the_results": {"notes": ["At Bi, a coarser mesh of k-points changes the gradient by 13%.", "By Löwdin's projections, Bi's p orbital along the axis of Vzz holds 1.21 electrons, and the two across it 1.20 each on average. These counts move charge from anions to cations, so they compare only between sites with like neighbours, and to about 0.03 electron. In our tests an imbalance of under 0.2 electron followed the gradient poorly.", "At La1, La2, La3, Sb and N, a coarser mesh of k-points may change the gradient by up to a quarter, or by 0.04 × 10²¹ V/m² where it is small."]}, "run_times": {"this_property": ["r²SCAN+rVV10 single point with electric field gradients (12 atoms, 675 k-points, 800 eV cutoff): 49 s on 16 vCPUs (AMD EPYC).", "r²SCAN+rVV10 single point with electric field gradients (12 atoms, 256 k-points, 800 eV cutoff): 1.9 min on 4 vCPUs (AMD EPYC).", "r²SCAN+rVV10 single point (12 atoms, 256 k-points): 51 s on 4 vCPUs (AMD EPYC).", "Together these used 24 vCPU-minutes."]}}